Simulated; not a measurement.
{"material": "ZrO2 with Ti on 6.25% of the cation sites, stress-free", "series": ["Fluorite oxides with 2 Ti on cation sites, in a cell of 32 formula units, stress-free: the host changes", "ZrO2 with 2 X on cation sites, in a cell of 32 formula units, stress-free: the element X changes", "ZrO2 with n Ti on cation sites, in a cell of 32 formula units, stress-free: the number n changes"], "method": "Plane-wave PAW DFT in our DFT code, with static nuclei, in a neutral periodic cell of 32 formula units, Zr30Ti2O64. Structures were searched with the learned potential PET-MAD, which also proposed the steps, and relaxed on r²SCAN+rVV10's forces at the k-point (¼, ¼, ¼). Values in r²SCAN, PBEsol and LDA are each relaxed again in that functional, on its own lattice, and HSE06's are single points on the r²SCAN+rVV10 structures. Energies, gaps and charges are taken on four k-points that include Γ, after a search for lower electronic states, which also tries spin in the main method, and in the others if the gap is narrow. A gap is between the last filled and the first empty level there, a defect's included. The smooth cutoff is centred at 570 eV, or 510 eV in HSE06. The cell's edges are free and its angles held, but for the monoclinic phase's own. The polar phase's long axis is a, its polar and spacer layers alternate along b, and its polar axis is c. Space groups are those of the pure oxides. Each phase was tested for a plateau by relaxing its atoms further, towards 0.001 eV/Å, and then its cell if they moved, and any fall of over 0.5 meV per formula unit was kept. The cations are in one fixed quasi-random arrangement. Coordinations are Hoppe's effective ones, with their weighted bond lengths. The search for the tetragonal phase leans against forms in which Hf and Zr lose their eighth bond, and of two searches for a sevenfold phase, one that keeps it whole is preferred to one that half collapses. Two cells' levels are lined up by the mean electrostatic potential at their O atoms. There is no vibrational, surface or interface energy.", "known_errors": ["The checks against measurements give mean differences, for r²SCAN+rVV10 unless another method is named. Our marks were set beforehand. A value's is in brackets, and changes between compositions or stresses have to be within 50% of their size, with 80% going the right way.", "The polar phase's lattice constants, against measured ones of HfO2 with Ce, Y or Zr and of ZrO2: 0.6% off on 16 values (mark 1%). This met our marks.", "The HSE06 gap, against a film of Hf0.5Zr0.5O2: 6% too high on 1 value (mark 10%). This met our marks.", "The tetragonal phase's energy over the monoclinic's at 0 K, against the heats of that change in hot HfO2 and ZrO2: 28% too high on 2 values (mark 30%); the change is 98% off. This missed our marks.", "Whether the dopants with which one lab found a high remanent polarisation (Y, La, Sr, Ba, Nd, Sm and Er) favour polar over monoclinic HfO2, at 6.25%, more than those with a low one (Al, Ga, In, Mg, Co and Ni): 42 of 42 pairs go the right way. This met our marks. The order within either group wasn't tested.", "Which way HfO2's phases move with more Y, Sr, Ba, Mg or Ce, against experiment: 5 of 6 go the right way. This met our marks. The wrong one is Mg's.", "Other dopants weren't checked, nor the effects of vacancies or strain.", "VASP's r²SCAN+rVV10 differs by 6% on 23 energies (of 36 meV per formula unit on average).", "In undoped crystals, on 33 energies (of 47 meV per formula unit on average), the differences from the RPA are 6% for r²SCAN+rVV10, 33% for r²SCAN, 13% for PBEsol, 35% for LDA and 50% for HSE06.", "A doped cell's stress-free phases are searched twice, the second time harder. So a lower form may remain.", "Another quasi-random arrangement of the dopants changed 84 energies between phases by 24% on average, and 28 meV per formula unit at most."], "energy_over_the_polar_phase_meV_per_formula_unit": {"monoclinic (P2₁/c)": {"r²SCAN+rVV10": -37.0, "r²SCAN": -52.2, "PBEsol": -55.8, "LDA": -43.2, "HSE06": -64.2, "methods_agree_on_the_sign": "yes"}, "antipolar orthorhombic (Pbca)": {"r²SCAN+rVV10": -10.3, "r²SCAN": -4.8, "PBEsol": -8.2, "LDA": -11.2, "HSE06": -1.5, "methods_agree_on_the_sign": "too close to tell"}, "tetragonal (P4₂/nmc)": {"r²SCAN+rVV10": 17.7, "r²SCAN": 19.3, "PBEsol": 18.9, "LDA": 7.2, "HSE06": 19.8, "methods_agree_on_the_sign": "yes"}}, "lowest_of_these": {"r²SCAN+rVV10": "monoclinic", "r²SCAN": "monoclinic", "PBEsol": "monoclinic", "LDA": "monoclinic", "HSE06": "monoclinic"}, "r²SCAN+rVV10_over_the_polar_phase_in_two_other_quasi_random_arrangements_searched_once_meV_per_formula_unit": [{"monoclinic": -37.6, "antipolar": -12.7, "tetragonal": 25.9}, {"monoclinic": -37.2, "antipolar": -11.4, "tetragonal": 17.0}], "changes": {"from": "ZrO2, stress-free", "the monoclinic (P2₁/c) phase's energy over the polar phase's, in meV per formula unit": {"r²SCAN+rVV10": -2.8, "r²SCAN": -1.8, "PBEsol": -3.1, "LDA": -3.7, "HSE06": -1.5, "methods_agree_on_the_sign": "too close to tell"}, "the antipolar orthorhombic (Pbca) phase's energy over the polar phase's, in meV per formula unit": {"r²SCAN+rVV10": 3.5, "r²SCAN": 5.2, "PBEsol": 3.0, "LDA": 2.0, "HSE06": 5.9, "methods_agree_on_the_sign": "too close to tell"}, "the tetragonal (P4₂/nmc) phase's energy over the polar phase's, in meV per formula unit": {"r²SCAN+rVV10": -9.1, "r²SCAN": -11.1, "PBEsol": -7.1, "LDA": -2.9, "HSE06": -11.9, "methods_agree_on_the_sign": "yes"}, "the polar phase's gap, in eV": {"r²SCAN+rVV10": -0.98, "r²SCAN": -0.97, "PBEsol": -0.84, "LDA": -0.85, "HSE06": -0.83, "methods_agree_on_the_sign": "yes"}, "the polar phase's last filled and first empty levels, in eV": {"HSE06": [0.02, -0.81]}}, "phases": {"polar orthorhombic (Pca2₁)": {"search": "PET-MAD relaxed 51 starts, of which 51 kept this phase, and r²SCAN+rVV10 refined 2.", "r²SCAN+rVV10": {"a_b_c_A": [5.264, 5.04, 5.068], "volume_per_cation_site_A3": 33.62, "by_element": {"Ti": {"coordination": 5.7, "bond_A": 2.005, "bader_charge_e": 2.35}, "Zr": {"coordination": 6.7, "bond_A": 2.143, "bader_charge_e": 2.69}, "O": {"coordination": 3.4, "bond_A": 2.131, "bader_charge_e": -1.33}}, "mean_anion_shifts_from_fluorite_A": {"tetragonal_along_a": 0.365, "polar_along_c": 0.279, "antipolar_along_c": 0.277}, "rms_shift_from_the_pure_phase_A": 0.06}, "r²SCAN": {"a_b_c_A": [5.288, 5.053, 5.084]}, "PBEsol": {"a_b_c_A": [5.249, 5.03, 5.056]}, "LDA": {"a_b_c_A": [5.201, 4.995, 5.015]}, "gap_eV": {"r²SCAN+rVV10": 3.42, "r²SCAN": 3.43, "PBEsol": 3.03, "LDA": 3.05, "HSE06": 4.69}}, "monoclinic (P2₁/c)": {"search": "PET-MAD relaxed 51 starts, of which 51 kept this phase, and r²SCAN+rVV10 refined 2.", "r²SCAN+rVV10": {"a_b_c_A": [5.283, 5.109, 5.21], "angles_deg": [90.0, 90.0, 99.2], "volume_per_cation_site_A3": 34.71, "by_element": {"Ti": {"coordination": 5.7, "bond_A": 2.009, "bader_charge_e": 2.35}, "Zr": {"coordination": 6.7, "bond_A": 2.14, "bader_charge_e": 2.68}, "O": {"coordination": 3.4, "bond_A": 2.132, "bader_charge_e": -1.33}}}, "r²SCAN": {"a_b_c_A": [5.324, 5.135, 5.202], "angles_deg": [90.0, 90.0, 99.4]}, "PBEsol": {"a_b_c_A": [5.286, 5.108, 5.19], "angles_deg": [90.0, 90.0, 99.6]}, "LDA": {"a_b_c_A": [5.228, 5.065, 5.162], "angles_deg": [90.0, 90.0, 99.5]}, "gap_eV": {"r²SCAN+rVV10": 3.41, "r²SCAN": 3.4, "PBEsol": 3.0, "LDA": 3.02, "HSE06": 4.65}, "last_filled_and_first_empty_levels'_shifts_from_the_polar_phase_eV": {"HSE06": [0.01, -0.03]}}, "antipolar orthorhombic (Pbca)": {"search": "PET-MAD relaxed 51 starts, of which 51 kept this phase, and r²SCAN+rVV10 refined 2.", "r²SCAN+rVV10": {"a_b_c_A": [5.242, 5.011, 5.067], "volume_per_cation_site_A3": 33.28, "by_element": {"Ti": {"coordination": 6.4, "bond_A": 2.044, "bader_charge_e": 2.36}, "Zr": {"coordination": 6.8, "bond_A": 2.147, "bader_charge_e": 2.69}, "O": {"coordination": 3.4, "bond_A": 2.136, "bader_charge_e": -1.33}}}, "r²SCAN": {"a_b_c_A": [5.252, 5.024, 5.082]}, "PBEsol": {"a_b_c_A": [5.231, 5.001, 5.055]}, "LDA": {"a_b_c_A": [5.193, 4.965, 5.014]}, "gap_eV": {"r²SCAN+rVV10": 3.41, "r²SCAN": 3.38, "PBEsol": 3.02, "LDA": 3.06, "HSE06": 4.65}, "last_filled_and_first_empty_levels'_shifts_from_the_polar_phase_eV": {"HSE06": [-0.11, -0.14]}}, "tetragonal (P4₂/nmc)": {"search": "PET-MAD relaxed 51 starts, of which 51 kept this phase, and r²SCAN+rVV10 refined 3.", "r²SCAN+rVV10": {"a_b_c_A": [5.205, 5.071, 5.072], "volume_per_cation_site_A3": 33.47, "by_element": {"Ti": {"coordination": 4.2, "bond_A": 1.889, "bader_charge_e": 2.33}, "Zr": {"coordination": 6.6, "bond_A": 2.148, "bader_charge_e": 2.7}, "O": {"coordination": 3.1, "bond_A": 2.127, "bader_charge_e": -1.34}}, "rms_shift_from_the_pure_phase_A": 0.12, "share_of_Hf_and_Zr_with_eight_bonds_of_those_that_vacancies_allow": 1}, "r²SCAN": {"a_b_c_A": [5.236, 5.083, 5.082]}, "PBEsol": {"a_b_c_A": [5.182, 5.058, 5.061]}, "LDA": {"a_b_c_A": [5.104, 5.02, 5.027]}, "gap_eV": {"r²SCAN+rVV10": 3.82, "r²SCAN": 3.84, "PBEsol": 3.41, "LDA": 3.38, "HSE06": 5.11}, "last_filled_and_first_empty_levels'_shifts_from_the_polar_phase_eV": {"HSE06": [-0.13, 0.29]}}, "non-polar orthorhombic (Pbcn)": {"search": "PET-MAD relaxed 51 starts, of which 51 kept this phase, and r²SCAN+rVV10 refined 2.", "not_found": "In r²SCAN+rVV10 it relaxed to a structure nearer to the tetragonal phase. It ended 0.12 Å rms from the pure tetragonal phase, with 0 atoms over 0.7 Å from its sites, and 5% of the way to the antipolar phase. That end lies at +17.7 meV per formula unit from the polar phase."}}, "r²SCAN+rVV10_structure_of_the_polar_phase": {"cell_A": [[10.528, 0.0, 0.0], [0.0, 10.081, 0.0], [0.0, 0.0, 10.136]], "fractional_positions": {"Ti": "0.0209 0.0029 0.0022; 0.2291 0.5021 0.2547", "Zr": "0.0157 0.0088 0.5000; 0.9860 0.2386 0.2463; 0.9842 0.2400 0.7519; 0.0180 0.5093 0.0034; 0.0141 0.5075 0.4989; 0.9879 0.7425 0.2512; 0.9851 0.7431 0.7498; 0.2346 0.0100 0.2485; 0.2331 0.0067 0.7536; 0.2626 0.2434 0.0007; 0.2648 0.2417 0.5004; 0.2334 0.5095 0.7485; 0.2664 0.7402 0.0024; 0.2638 0.7383 0.4951; 0.5136 0.0103 0.0008; 0.5142 0.0081 0.4996; 0.4864 0.2451 0.2524; 0.4837 0.2431 0.7497; 0.5154 0.5104 0.9987; 0.5147 0.5085 0.4986; 0.4841 0.7399 0.2484; 0.4829 0.7423 0.7477; 0.7357 0.0083 0.2477; 0.7343 0.0105 0.7498; 0.7670 0.2405 0.9979; 0.7662 0.2416 0.4988; 0.7367 0.5082 0.2493; 0.7353 0.5102 0.7510; 0.7654 0.7459 0.0022; 0.7646 0.7422 0.4998", "O": "0.1357 0.1454 0.1271; 0.1161 0.1445 0.3769; 0.1349 0.1442 0.6287; 0.1082 0.1377 0.8823; 0.0706 0.4111 0.1839; 0.1859 0.4116 0.4229; 0.0675 0.4086 0.6766; 0.1819 0.4086 0.9261; 0.1432 0.6367 0.1324; 0.1147 0.6415 0.3761; 0.1326 0.6454 0.6263; 0.1151 0.6474 0.8793; 0.0655 0.9107 0.1707; 0.1807 0.9070 0.4241; 0.0662 0.9101 0.6789; 0.1802 0.9127 0.9363; 0.3849 0.1149 0.1270; 0.3649 0.1056 0.3760; 0.3835 0.1061 0.6265; 0.3619 0.1095 0.8769; 0.3134 0.3559 0.1861; 0.4355 0.3369 0.4346; 0.3162 0.3420 0.6794; 0.4323 0.3415 0.9323; 0.3892 0.6115 0.1210; 0.3598 0.6001 0.3670; 0.3825 0.6063 0.6212; 0.3651 0.6068 0.8728; 0.3182 0.8445 0.1785; 0.4324 0.8369 0.4306; 0.3139 0.8401 0.6787; 0.4307 0.8440 0.9267; 0.6365 0.1450 0.1253; 0.6158 0.1440 0.3745; 0.6335 0.1455 0.6247; 0.6128 0.1445 0.8754; 0.5674 0.4111 0.1805; 0.6836 0.4096 0.4290; 0.5661 0.4121 0.6813; 0.6848 0.4111 0.9299; 0.6381 0.6440 0.1250; 0.6149 0.6435 0.3746; 0.6337 0.6445 0.6247; 0.6151 0.6470 0.8752; 0.5661 0.9103 0.1790; 0.6832 0.9108 0.4303; 0.5656 0.9105 0.6795; 0.6829 0.9122 0.9315; 0.8912 0.1005 0.1175; 0.8668 0.1058 0.3719; 0.8839 0.1065 0.6233; 0.8624 0.1106 0.8717; 0.8194 0.3388 0.1791; 0.9343 0.3395 0.4283; 0.8168 0.3417 0.6792; 0.9339 0.3447 0.9294; 0.8886 0.6081 0.1268; 0.8652 0.6065 0.3760; 0.8844 0.6070 0.6262; 0.8663 0.6143 0.8775; 0.8159 0.8378 0.1847; 0.9338 0.8404 0.4306; 0.8165 0.8407 0.6823; 0.9368 0.8568 0.9347"}}, "run_times": ["one phase's search with PET-MAD, and its r²SCAN+rVV10 relaxations in our DFT code, 15 runs (96 atoms): 162 to 428 s each on 4 vCPUs (AMD EPYC).", "one phase's search with PET-MAD, and its r²SCAN+rVV10 relaxations in our DFT code, 5 runs (96 atoms): 132 to 259 s each on 8 vCPUs (AMD EPYC).", "tighter r²SCAN+rVV10 relaxations of the phases in our DFT code, 12 runs (96 atoms): 37 to 93 s each on 8 vCPUs (AMD EPYC, Intel Xeon).", "r²SCAN+rVV10 single points in our DFT code, with a search for lower electronic states and Bader charges (96 atoms): 495 s on 16 vCPUs (AMD EPYC).", "the phases, bands and saddle relaxed again in r²SCAN, in our DFT code, with steps from PET-MAD (96 atoms): 1,281 s on 8 vCPUs (AMD EPYC).", "tighter r²SCAN relaxations of the phases in our DFT code (96 atoms): 182 s on 8 vCPUs (AMD EPYC).", "r²SCAN single points in our DFT code, with a search for lower electronic states (96 atoms): 237 s on 16 vCPUs (AMD EPYC).", "the phases, bands and saddle relaxed again in PBEsol, in our DFT code, with steps from PET-MAD (96 atoms): 631 s on 8 vCPUs (AMD EPYC).", "tighter PBEsol relaxations of the phases in our DFT code (96 atoms): 115 s on 8 vCPUs (AMD EPYC).", "PBEsol single points in our DFT code, with a search for lower electronic states (96 atoms): 55 s on 16 vCPUs (AMD EPYC).", "the phases, bands and saddle relaxed again in LDA, in our DFT code, with steps from PET-MAD (96 atoms): 1,280 s on 8 vCPUs (AMD EPYC).", "tighter LDA relaxations of the phases in our DFT code (96 atoms): 183 s on 8 vCPUs (Intel Xeon).", "LDA single points in our DFT code, with a search for lower electronic states (96 atoms): 44 s on 16 vCPUs (AMD EPYC).", "HSE06 single points in our DFT code, with a search for lower electronic states (96 atoms): 61 s on one H200.", "r²SCAN+rVV10 single points in our DFT code, with a search for lower electronic states, 2 runs (96 atoms): 122 to 123 s each on 8 vCPUs (AMD EPYC).", "r²SCAN+rVV10 single points in our DFT code, with a search for lower electronic states (96 atoms): 224 s on 16 vCPUs (Intel Xeon).", "HSE06 single points in our DFT code, with a search for lower electronic states (96 atoms): 74 s on one H100."]}